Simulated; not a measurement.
{"formula": "KCeNiS3", "space_group": "Cmcm", "property": "orbital make-up of the electronic states", "method": {"name": "r²SCAN, with Löwdin's projections of the states", "program": "our DFT code", "known_error": "In our tests on 61 crystals, our DFT code and VASP agreed within 0.05 eV on a centre and 1 point on a share nine times in ten, but another choice of orbitals often changes a share by 10 to 60% of itself, and typically moves a centre by 0.1 eV, or by 0.3 for an early metal's d and 0.7 for a metal's p."}, "notes": ["Our DFT code projects the states on free atoms' orbitals, made orthogonal by Löwdin's method, and our own script averages over energy, so counts and shares are approximate.", "A shell's centre is the mean energy of the middle 80% of its filled states, over all its element's atoms, and its marks are the means around their 10% and 90% points. Its count includes its share of the bonds, so a formally empty shell has one too.", "Energies are from the valence-band top, and states are counted down to −12 eV, or −17 for K 3p, Ce 5d and S 3p. A shell may have gaps between its marks, so its centre is a mean and needn't be a level. Weight in a distant band can pull a mark far out, and the centre too.", "The shares of the highest filled and the lowest empty state are means over any states that are degenerate with them. Those within 0.3 eV can differ, since a flatter band nearby can outweigh that state.", "The rest of the states lies in shells that aren't named, such as most elements' outer s, or in no orbital, as between the atoms. Most metals' empty p shells aren't projected on, so their neighbours' counts and shares take in part of that weight.", "The d shell of Ce is wide enough to take in part of the neighbours' states, so its weight in the filled states can be too high.", "These states are calculated without spin–orbit coupling, which would split Ce 4f.", "The remaining notes are on the crystal's structure and ground state.", "r²SCAN leaves the 4f electron of trivalent Ce at the Fermi level, which can make an insulator a metal. A partly filled 4f shell has several states in r²SCAN, and a calculation can end in one that is up to 0.1 eV per atom above the lowest.", "r²SCAN's large moments can open a gap in a chalcogenide or pnictide of Fe, Co or Ni that is really a metal, as FeSe is, though a real gap may also be over twice as wide.", "r²SCAN can choose the wrong magnetic order, or give one to a crystal that really has none."], "caution": "The crystal's structure or ground state is in some doubt; see the notes after the results.", "structure": {"cell": {"a": 4.035, "b": 13.584, "c": 10.593}, "sites": [["K", "4c", 0, 0.2589, 0.25], ["Ce", "4a", 0, 0, 0], ["Ni", "4c", 0, 0.5348, 0.25], ["S", "4c", 0, 0.9471, 0.25], ["S", "8f", 0, 0.3749, 0.5706]], "relaxed_in": "r²SCAN", "starting_structure": "a calculated one from the Alexandria database"}, "values": {"filled_shells": {"K 3p": {"electrons_per_atom": 6.0, "centre_eV": -14.07, "lower_mark_eV": -14.2, "upper_mark_eV": -13.8}, "Ce 5d": {"electrons_per_atom": 2.2, "centre_eV": null, "lower_mark_eV": null, "upper_mark_eV": -1.2}, "Ce 4f": {"electrons_per_atom": 1.1, "centre_eV": -1.18, "lower_mark_eV": -3.0, "upper_mark_eV": -0.2}, "Ni 3d": {"electrons_per_atom": 8.6, "centre_eV": -1.96, "lower_mark_eV": -4.0, "upper_mark_eV": -0.5}, "S 3p": {"electrons_per_atom": 4.7, "centre_eV": -3.1, "lower_mark_eV": -4.5, "upper_mark_eV": -1.2}}, "shares_within_0.3_eV_of_the_valence_band_top_percent": {"Ni 3d": 53, "Ce 4f": 26, "S 3p": 14, "Ce 5d": 5, "the rest": 3}, "shares_within_0.3_eV_of_the_conduction_band_bottom_percent": {"Ce 4f": 79, "Ni 3d": 14, "S 3p": 4, "Ce 5d": 1, "the rest": 1}, "shares_of_the_highest_filled_state_percent": {"Ni 3d": 67, "S 3p": 21, "Ce 5d": 11, "the rest": 2}, "shares_of_the_lowest_empty_state_percent": {"Ce 4f": 49, "Ni 3d": 39, "S 3p": 9, "the rest": 3}, "other_spins_edge_below_the_valence_band_top_eV": 0.42, "other_spins_edge_above_the_conduction_band_bottom_eV": 0.41, "top_and_bottom_have_opposite_spins": false}, "ground_state": {"method": "r²SCAN", "program": "our DFT code", "energy_above_hull_meV_per_atom": 40, "magnetic_order": "ferromagnetic", "kind_of_order_is_decided_in_this_method": false}, "notes_on_the_results": {"notes": ["Part of Ce 5d lies far down, among the s bands, which pull its lower mark down to −12.7 eV, and can pull its centre too, which comes out at −4.36 eV, so neither is given as a value.", "The highest energy at which K 3p holds most of the states is −13.93 eV, and the next band begins 0.20 eV above that.", "The remaining notes are on the crystal's structure and ground state.", "The magnetic order is undecided, since the lowest states are too close to rank with confidence.", "Its Ce comes out tetravalent, with no moment, which is doubtful in a compound without N, O, F or Cl: in our tests Ce was trivalent in all 30 such compounds that had a gap and a measured structure, though most of their formulas ask for that. So the real crystal, if it exists, may have moments on Ce, and then a narrower gap or none, whatever the method's usual error."]}, "run_times": {"this_property": ["Our DFT code, r²SCAN single point with density of states (12 atoms, 192 k-points, 1,176-point k-mesh for the density of states, spin-polarised): 99 s on 16 vCPUs (Intel Xeon)."]}}